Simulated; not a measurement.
{"formula": "BaAgGe2", "space_group": "Cmcm", "property": "optical response and colour of a metal", "method": {"name": "r²SCAN", "program": "dft", "known_error": "In our tests on 21 metals, its reflectance near 633 nm missed the measured one by 4 percentage points in the median, but by 19 to 28 in copper, TiN and AuAl₂, and in an earlier test by 38 in VN."}, "notes": ["The spectrum is that of independent particles, without local fields or spin–orbit coupling. The free electrons' damping isn't calculated, but taken as 0.1 eV. The transitions between bands are smeared by 0.1 eV, and their lifetimes, which would smooth peaks and dips, are left out.", "A reflectance is a flat surface's at normal incidence, and the colour is that of its mirror reflection in daylight. They and ε are means over polarisations. The film is free-standing and has that mean ε, and the sunlight is AM1.5G. The sphere is far smaller than the wavelength, and a value for a range is a mean over photon energy.", "r²SCAN puts the filled d bands of Ag too high, so any transitions from them begin too low, in a true metal by some tenths of an eV.", "The lowest plasmon is taken as the first energy at which ε₁ rises through zero with an ε₂ under 2, or under 5 if that zero is sharp. The strongest peak of energy loss can lie far higher. Over 8 eV ε₁ often grazes zero, so the plasmon can be many eV wide, and another zero could have counted. Its energy hasn't been tested against measurement."], "values": {"unscreened_plasma_energy_of_free_electrons_eV": 4.18, "least_unscreened_plasma_energy_over_polarisations_eV": 2.44, "polarisation_of_plasmon_and_onset": "along c", "lowest_plasmon_eV": 11.51, "interband_onset_eV": null, "reflectance_percent": {"450 nm": 42, "550 nm": 43, "633 nm": 47, "650 nm": 48}, "permittivity_at_633_nm": {"ε1": 0.6, "ε2": 9.5}, "interband_ε2": {"0.5 eV": 50, "0.75 eV": 31, "1 eV": 18, "1.25 eV": 12, "1.5 eV": 11, "2 eV": 9.2, "3 eV": 10, "5 eV": 6.4}, "colour_CIELAB": {"L*": 72, "a*": 2, "b*": 1, "C*": 2}, "sunlight_absorbed_by_an_opaque_piece_percent": 46, "daylight_through_a_10_nm_film_percent": 40, "width_of_hyperbolic_range_eV": 0.0, "absorption_of_a_small_sphere_in_water_um2_per_um3": {"400 to 700 nm": 21, "700 to 1350 nm": 8.4}, "mean_interband_ε2_from_800_to_2500_nm": 22}, "structure": {"cell": {"a": 4.813, "b": 19.049, "c": 4.372}, "sites": [["Ba", "4c", 0, 0.1055, 0.25], ["Ag", "4c", 0, 0.3244, 0.25], ["Ge", "4c", 0, 0.4642, 0.25], ["Ge", "4c", 0, 0.7532, 0.25]], "relaxed_in": "r²SCAN", "starting_structure": "a calculated one from the Open Quantum Materials Database"}, "ground_state": {"method": "r²SCAN", "program": "dft", "energy_above_hull_meV_per_atom": 77, "magnetic_order": "none"}, "notes_on_the_results": {"notes": ["The free electrons' plasma energy is 4.18 eV (4.5 along a, 2.4 along b and 5.1 along c). The plasmon is given for light polarised along c, where the crystal conducts best. That polarisation's ε₁ first rises through zero at 2.08 eV, but with an ε₂ of 10 that is too damped to count as a plasmon. The lowest zero that is sharp, or has little loss, is the plasmon at 11.51 eV.", "Up to 8 eV, the mean ε₂ of the transitions between bands has a local peak of 11 at 2.7 eV. For light polarised along c, the ε₂ of the transitions between bands is already over 1 at 0.3 eV, the lowest energy that is looked at, so no onset is given. A clear window, in which it stays under 1 just above the plasmon, is looked for only where the plasmon lies under 5 eV.", "At 633 nm, by axis, ε is −4.8 + 7.8i along a, 9.0 + 9.3i along b and −2.3 + 11i along c. Depending on the polarisation, it reflects 55% along a, 36% along b and 49% along c, a contrast of 20 points by the unrounded values.", "The absorption of a small sphere of it in water has no strong, clear peak between 0.5 and 5 eV, but rises to 82 μm² per μm³ by 5 eV. The sphere's plasmon needs ε₁ near −3.5 and a small ε₂.", "From 1.14 eV to 4.51 eV, ε₁ is negative for one polarisation and positive for another, and that is the widest of several such stretches. But to count as hyperbolic it has to be larger in size than ε₂ in both, and no such range is 0.05 eV wide. Within that stretch it comes nearest at 1.80 eV, where ε is −6.6 + 9.1i along a, 7.2 + 8.2i along b and −3.6 + 13i along c."]}, "run_times": {"this_property": ["r²SCAN single point with independent-particle optics (8 atoms, 320 k-points, 160-point k-mesh for the optics, 124 bands, k·p interpolation between the k-points): 54 s on 4 vCPUs (AMD EPYC)."]}}